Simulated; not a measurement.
{"formula": "HfZrO4", "space_group": "P4/nbm", "property": "Seebeck coefficient against doping and temperature", "of": {"carriers": "electrons"}, "method": {"name": "Boltzmann equation at a constant relaxation time, on r²SCAN's bands with spin–orbit coupling", "program": "The DFT code and BoltzTraP2 26.3.1", "known_error": "In our only tests with gaps over 1 eV in r²SCAN, on three oxides and TiCoSb, whose gaps reach 2.2 eV, it fell short of all 14 measured coefficients, typically by a third."}, "notes": ["BoltzTraP2 interpolated the bands from 309 k-points that symmetry leaves distinct, and misses further points near the edges by about 3 meV.", "Each mass is that of one parabolic band with as many electrons and the same conductivity or Seebeck coefficient.", "The values without an axis are for grains of all orientations side by side.", "While one sign of carrier conducts, the coefficient depends on how the relaxation time changes with energy, and not on its length. The second set of values has scattering in proportion to the density of states, which in doped crystals missed measurements by more, nearly always falling short, and sometimes had the wrong sign.", "The highest power factor is sought among the dopings of 10¹⁷ to 10²¹ per cm³ that give the coefficient the carriers' own sign, and leave the Fermi level within 0.5 eV of the gap.", "Doping only moves the Fermi level in the static crystal's bands, which is crude at 10²¹ per cm³. Phonon drag and polarons are left out, and whether the crystal can be so doped or so heated isn't calculated.", "The remaining notes are on the crystal's structure and ground state.", "The gap in r²SCAN is typically 20 to 30% too narrow, by our tests."], "caution": "The crystal's structure or ground state is in some doubt; see the notes after the results.", "values": {"net_doping_per_cm3": [1e+18, 1e+19, 1e+20, 1e+21], "seebeck_coefficient_microvolt_per_K": {"300 K": [-478, -283, -113, -28], "600 K": [-570, -372, -186, -57], "900 K": [-626, -428, -237, -89]}, "seebeck_coefficient_with_scattering_by_density_of_states_microvolt_per_K": {"300 K": [-424, -232, -76, -4], "600 K": [-515, -318, -136, -10], "900 K": [-566, -368, -178, -24]}, "seebeck_coefficient_by_axis_microvolt_per_K": {"a": {"300 K": [-478, -283, -113, -29], "600 K": [-571, -374, -187, -60], "900 K": [-628, -430, -239, -92]}, "c": {"300 K": [-476, -282, -112, -26], "600 K": [-568, -371, -184, -52], "900 K": [-623, -425, -233, -85]}}, "conductivity_over_relaxation_time_1e18_per_ohm_m_s": {"300 K": [0.031, 0.3, 2.9, 22], "600 K": [0.029, 0.28, 2.7, 21], "900 K": [0.026, 0.26, 2.5, 19]}, "conductivity_over_relaxation_time_by_axis_1e18_per_ohm_m_s": {"a": {"300 K": [0.029, 0.29, 2.8, 21], "600 K": [0.027, 0.27, 2.6, 20], "900 K": [0.025, 0.25, 2.4, 18]}, "c": {"300 K": [0.034, 0.34, 3.2, 23], "600 K": [0.032, 0.32, 3.0, 22], "900 K": [0.028, 0.28, 2.7, 20]}}, "fermi_level_above_the_conduction_band_bottom_eV": {"300 K": [-0.08, -0.02, 0.08, 0.35], "600 K": [-0.21, -0.09, 0.05, 0.33], "900 K": [-0.37, -0.19, 0.0, 0.3]}, "conductivity_mass_in_electron_masses": {"300 K": [0.92, 0.92, 0.97, 1.3], "600 K": [0.99, 0.99, 1.0, 1.4], "900 K": [1.1, 1.1, 1.1, 1.5]}, "seebeck_mass_in_electron_masses": {"300 K": [0.88, 0.89, 0.9, 0.93], "600 K": [0.9, 0.9, 0.91, 0.97], "900 K": [0.93, 0.93, 0.94, 1.1]}, "highest_power_factor_over_relaxation_time_1e10_W_per_m_K2_s": {"300 K": 3.8, "600 K": 10, "900 K": 17}, "doping_at_that_power_factor_per_cm3": {"300 K": 7e+19, "600 K": 2e+20, "900 K": 3e+20}, "seebeck_coefficient_at_that_power_factor_microvolt_per_K": {"300 K": -137, "600 K": -140, "900 K": -147}, "gap_of_these_bands_eV": 4.4}, "structure": {"origin_choice": 2, "cell": {"a": 5.111, "c": 5.081}, "sites": [["Hf", "2a", 0.25, 0.25, 0], ["Zr", "2d", 0.75, 0.25, 0.5], ["O", "8m", 0.0308, 0.9692, 0.243]], "relaxed_in": "r²SCAN", "starting_structure": "a calculated one from the Alexandria database"}, "ground_state": {"method": "r²SCAN", "program": "dft", "energy_above_hull_meV_per_atom": 49, "magnetic_order": "none"}, "notes_on_the_results": {"notes": ["The bands have a gap of 4.40 eV, against a gap of 4.40 eV without spin–orbit coupling.", "Within 0.3 eV of their bottom, the conduction bands have minima at Γ (one valley).", "The remaining notes are on the crystal's structure and ground state.", "Another structure of this formula, one from the Materials Project in space group I4_1md, lies 11 meV per atom below the crystal."]}, "run_times": {"this_property": ["r²SCAN+SOC single point with band energies, 3 runs (12 atoms, 5×5×5 k-mesh): from 18 s (bands at 36 k-points) to 32 s (bands at 155 k-points) on 16 vCPUs (Intel Xeon), summing to 80 s.", "BoltzTraP2, band interpolation and Boltzmann transport (12 atoms, 17 bands, 309 irreducible k-points): 8 s on 4 vCPUs (AMD EPYC).", "BoltzTraP2, band interpolation and search for valleys (12 atoms, 17 bands, 309 irreducible k-points): 3 s on 4 vCPUs (AMD EPYC).", "Together these used 22 vCPU-minutes."]}}